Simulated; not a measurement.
{"formula": "Ba5Pd2Ag", "space_group": "I4/mcm", "property": "orbital make-up of the electronic states", "method": {"name": "r²SCAN, with Löwdin's projections of the states", "program": "our DFT code", "known_error": "In our tests on 61 crystals, our DFT code and VASP agreed within 0.05 eV on a centre and 1 point on a share nine times in ten, but another choice of orbitals often changes a share by 10 to 60% of itself, and typically moves a centre by 0.1 eV, or by 0.3 for an early metal's d and 0.7 for a metal's p."}, "notes": ["Our DFT code projects the states on free atoms' orbitals, made orthogonal by Löwdin's method, and our own script averages over energy, so counts and shares are approximate.", "A shell's centre is the mean energy of the middle 80% of its filled states, over all its element's atoms, and its marks are the means around their 10% and 90% points. Its count includes its share of the bonds, so a formally empty shell has one too.", "Energies are from the Fermi level, and states are counted down to −12 eV, or −17 for Ba 5p. A shell may have gaps between its marks, so its centre is a mean and needn't be a level. Weight in a distant band can pull a mark far out, and the centre too.", "Densities of states are of both spins, and are converged to about 5%, except beside narrow peaks and in dips. Those at the Fermi level are averaged over about 0.1 eV, so beside a steep edge they take in its tail.", "The rest of the states lies in shells that aren't named, such as most elements' outer s, or in no orbital, as between the atoms. Most metals' empty p shells aren't projected on, so their neighbours' counts and shares take in part of that weight.", "The empty d shell of Ba is projected on for the shares, and not for the counts.", "The d shell of Ba is wide enough to take in part of the neighbours' states, so its weight at the Fermi level can be too high.", "These states are calculated without spin–orbit coupling, which would split Ba 5p."], "structure": {"cell": {"a": 8.595, "c": 16.259}, "sites": [["Ba", "4c", 0, 0, 0], ["Ba", "16l", 0.1709, 0.6709, 0.1349], ["Pd", "8h", 0.3802, 0.8802, 0], ["Ag", "4a", 0, 0, 0.25]], "relaxed_in": "r²SCAN", "starting_structure": "a calculated one from the Alexandria database"}, "values": {"filled_shells": {"Ba 5p": {"electrons_per_atom": 6.0, "centre_eV": -14.44, "lower_mark_eV": -14.9, "upper_mark_eV": -14.1}, "Pd 4d": {"electrons_per_atom": 9.7, "centre_eV": -2.84, "lower_mark_eV": -3.3, "upper_mark_eV": -2.3}, "Ag 4d": {"electrons_per_atom": 9.9, "centre_eV": -4.69, "lower_mark_eV": -4.7, "upper_mark_eV": -4.7}}, "states_at_the_fermi_level_per_eV_per_atom": 0.66, "mean_states_per_eV_per_atom_in_ranges_from_the_fermi_level": {"−1.5 to 0 eV": 0.48, "−0.3 to 0 eV": 0.56, "0 to 0.3 eV": 0.85, "0 to 1.5 eV": 1.28}, "shares_at_the_fermi_level_percent": {"Ba 5d": 71, "Pd 4d": 3, "Ag 4d": 1, "the rest": 25}, "states_at_the_fermi_level_per_eV_per_atom_of_its_element": {"Ba 5d": 0.76, "Pd 4d": 0.093, "Ag 4d": 0.029}}, "ground_state": {"method": "r²SCAN", "program": "our DFT code", "energy_above_hull_meV_per_atom": 25, "magnetic_order": "none"}, "notes_on_the_results": {"notes": ["Within 1.5 eV of the Fermi level the density of states, per eV and atom and averaged over about 0.1 eV, is highest (1.90) at +1.15 eV. Within 1.5 eV of the Fermi level it is lowest (0.14) at −1.20 eV."]}, "run_times": {"this_property": ["Our DFT code, r²SCAN single point with density of states, 2 runs (16 atoms, 5×5×5 k-mesh, 9×9×9 k-mesh for the density of states): 33 to 36 s each on 16 vCPUs (AMD EPYC).", "Of these, the runs added for the analysis of the shells (methods run: r²SCAN) used 9.6 vCPU-minutes.", "Of these, the runs added for the analysis of the Fermi level (methods run: r²SCAN) used 8.8 vCPU-minutes.", "A calculation may also rest on runs that weren't added for it."]}}